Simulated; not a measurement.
{"formula": "Cu4AlS4", "space_group": "I-42m", "property": "plasma frequency and Fermi velocity", "method": {"name": "r²SCAN", "program": "The DFT code and BoltzTraP2 26.3.1", "known_error": "In our tests on 28 metals, its plasma frequencies missed the measured ones by 13% in the median and were mostly too high, most of all in the magnets Fe and FeSn, at 1.7 and 2.6 times the measured."}, "notes": ["BoltzTraP2 interpolated the bands from 301 irreducible k-points. The sums over the Fermi surface are at 300 K, without spin–orbit coupling. The plasma frequency is Drude's, unscreened. All electrons are taken to have one mean free path λ, which isn't calculated. Correlations that make electrons heavier are left out."], "values": {"plasma_frequency_eV": 2.92, "rms_fermi_velocity_1e5_m_per_s": 3.75, "resistivity_times_mean_free_path_1e-16_ohm_m2": 22.3, "lowest_plasma_frequency_eV": 2.92, "highest_plasma_frequency_eV": 2.93, "resistivity_times_mean_free_path_along_best_axis_1e-16_ohm_m2": 22.2, "resistivity_times_mean_free_path_along_worst_axis_1e-16_ohm_m2": 22.6}, "structure": {"cell": {"a": 5.358, "c": 10.637}, "sites": [["Cu", "4c", 0, 0.5, 0], ["Cu", "4e", 0, 0, 0.2521], ["Al", "2a", 0, 0, 0], ["S", "8i", 0.2473, 0.2473, 0.1255]], "relaxed_in": "r²SCAN", "starting_structure": "a calculated one from the Alexandria database"}, "ground_state": {"method": "r²SCAN", "program": "dft", "energy_above_hull_meV_per_atom": 111, "magnetic_order": "none"}, "notes_on_the_results": {"notes": ["The plasma frequency is 2.93 eV in the ab plane and 2.92 along c, with a root mean square of 2.92. On their own k-mesh, these sums have 0.39 states per eV and atom at the Fermi level.", "The resistivity times λ is 22.2 × 10⁻¹⁶ Ω m² in the ab plane and 22.6 along c, with a harmonic mean of 22.3."]}, "run_times": {"this_property": ["r²SCAN single point with band energies (9 atoms, 288 k-points, bands at 50 k-points): 26 s on 4 vCPUs (Intel Xeon).", "r²SCAN single point with band energies, 4 runs (9 atoms, 288 k-points): from 7 s (bands at 153 k-points) to 19 s (bands at 320 k-points) on 16 vCPUs (AMD EPYC), summing to 51 s.", "BoltzTraP2, band interpolation and Boltzmann transport, 3 runs (9 atoms, 3 bands): from 3 s (50 irreducible k-points) to 3 s (301 irreducible k-points) on 4 vCPUs (Intel Xeon), summing to 9 s.", "Together these used 16 vCPU-minutes."]}}